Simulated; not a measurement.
{"formula": "WRh3", "space_group": "P6_3/mmc", "property": "optical response and colour of a metal", "method": {"name": "r²SCAN", "program": "dft", "known_error": "In our tests on 21 metals, its reflectance near 633 nm missed the measured one by 4 percentage points in the median, but by 19 to 28 in copper, TiN and AuAl₂, and in an earlier test by 38 in VN."}, "notes": ["The spectrum is that of independent particles, without local fields or spin–orbit coupling. The free electrons' damping isn't calculated, but taken as 0.1 eV. The transitions between bands are smeared by 0.1 eV, and their lifetimes, which would smooth peaks and dips, are left out.", "A reflectance is a flat surface's at normal incidence, and the colour is that of its mirror reflection in daylight. They and ε are means over polarisations. The film is free-standing and has that mean ε, and the sunlight is AM1.5G. The sphere is far smaller than the wavelength, and a value for a range is a mean over photon energy.", "The lowest plasmon is taken as the first energy at which ε₁ rises through zero with an ε₂ under 2, or under 5 if that zero is sharp. The strongest peak of energy loss can lie far higher. Over 8 eV ε₁ often grazes zero, so the plasmon can be many eV wide, and another zero could have counted. Its energy hasn't been tested against measurement."], "caution": "The crystal's structure or ground state is in some doubt; see the notes after the results.", "structure": {"cell": {"a": 5.467, "c": 4.34}, "sites": [["W", "2c", "1/3", "2/3", 0.25], ["Rh", "6h", 0.833, 0.666, 0.25]], "relaxed_in": "r²SCAN", "starting_structure": "a measured one from the Crystallography Open Database"}, "values": {"unscreened_plasma_energy_of_free_electrons_eV": 4.53, "least_unscreened_plasma_energy_over_polarisations_eV": 4.35, "polarisation_of_plasmon_and_onset": "along c", "lowest_plasmon_eV": 10.47, "interband_onset_eV": null, "reflectance_percent": {"450 nm": 68, "550 nm": 63, "633 nm": 63, "650 nm": 63}, "permittivity_at_633_nm": {"ε1": 20, "ε2": 47}, "interband_ε2": {"0.5 eV": 47, "0.75 eV": 40, "1 eV": 38, "1.25 eV": 31, "1.5 eV": 38, "2 eV": 48, "3 eV": 41, "5 eV": 10}, "colour_CIELAB": {"L*": 84, "a*": 0, "b*": -3, "C*": 3}, "sunlight_absorbed_by_an_opaque_piece_percent": 36, "daylight_through_a_10_nm_film_percent": 7, "width_of_hyperbolic_range_eV": 0.0, "absorption_of_a_small_sphere_in_water_um2_per_um3": {"400 to 700 nm": 5.2, "700 to 1350 nm": 2.6}, "mean_interband_ε2_from_800_to_2500_nm": 38}, "ground_state": {"method": "r²SCAN", "program": "dft", "energy_above_hull_meV_per_atom": 0, "magnetic_order": "none"}, "notes_on_the_results": {"notes": ["The free electrons' plasma energy is 4.53 eV (4.4 across c and 4.9 along c). The plasmon is given for light polarised along c, where the crystal conducts best. That polarisation's ε₁ first rises through zero at 0.92 eV, but with an ε₂ of 33 that is too damped to count as a plasmon. The lowest zero that is sharp, or has little loss, is the plasmon at 10.47 eV.", "Up to 8 eV, the mean ε₂ of the transitions between bands has a local peak of 51 at 2.4 eV. For light polarised along c, the ε₂ of the transitions between bands is already over 1 at 0.3 eV, the lowest energy that is looked at, so no onset is given. A clear window, in which it stays under 1 just above the plasmon, is looked for only where the plasmon lies under 5 eV.", "At 633 nm, depending on the polarisation, it reflects 62% across c and 65% along c, a contrast of 3 points.", "Between 0.5 and 5 eV, a small sphere of it in water absorbs with its most prominent peak at 1.23 eV, where its cross-section for each volume is 2.8 μm² per μm³ and ε is 16 + 29i for the polarisation that absorbs most. By 5 eV that cross-section has risen further, to 36. The sphere's plasmon needs ε₁ near −3.5 and a small ε₂.", "From 2.45 eV to 2.78 eV, ε₁ is negative for one polarisation and positive for another, and that is the widest of several such stretches. But to count as hyperbolic it has to be larger in size than ε₂ in both, and no such range is 0.05 eV wide. Within that stretch it comes nearest at 2.54 eV, where ε is 5.7 + 46i across c and −6.4 + 54i along c.", "The remaining notes are on the crystal's structure and ground state.", "Learned potentials relaxed some other structures of this formula and put them higher, and DFT didn't calculate them, so one may still be lower."]}, "run_times": {"this_property": ["r²SCAN single point with independent-particle optics (8 atoms, 640 k-points, 76 empty bands): 13 min on 4 vCPUs (AMD EPYC)."]}}